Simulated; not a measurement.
{"formula": "FrCaBr3", "space_group": "Pm-3m", "property": "relaxed structure and formation energy", "method": {"name": "r²SCAN+rVV10", "program": "dft", "known_error": "On compounds with a large volume per atom in our tests, it missed measured formation enthalpies by 0.06 eV per atom and volumes by 1.7% on average."}, "notes": ["A learned potential took the relaxation's first steps, and DFT finished it. No distortion of lower symmetry was looked for, except any that an order of spins or orbitals brings, so the crystal may be unstable against one.", "The values with spin–orbit coupling rest on a further run, with no atom moved. All the others leave it out.", "The hull is built from a list of measured and predicted phases of these elements, in the same method. Most of those were relaxed by a learned potential and then loosely by DFT, which in a few left the potential's cell as it was.", "The formation energy is relative to bcc Fr (a calculated form, as the solid has never been made), fcc Ca and solid Br₂.", "Nearly all the compounds of Fr from which the hull is built are copies of like elements' compounds, so a missing competing phase is likelier than usual.", "Francium has no stable isotope, so this crystal is radioactive.", "The gap of a halide in r²SCAN+rVV10 is typically 25 to 35% too narrow, by our tests."], "values": {"formation_energy_eV_per_atom": -2.24, "energy_above_hull_meV_per_atom": 0, "band_gap_eV": 4.99, "gap_is_direct": false, "least_direct_gap_eV": 5.2, "density_g_per_cm3": 4.57, "volume_Å3_per_atom": 36.53, "magnetic_order": "none", "formation_energy_with_spin_orbit_eV_per_atom": -2.236, "band_gap_with_spin_orbit_eV": 4.89, "least_direct_gap_with_spin_orbit_eV": 5.0, "dimensions_of_bonding": 3, "is_polar": false, "nearest_neighbours_Å": {"Ca–Br": 2.84, "Fr–Br": 4.01}, "neighbours": {"Fr": "12 Br at 4.01 Å [FrBr₁₂ cuboctahedron]", "Ca": "6 Br at 2.84 Å [CaBr₆ octahedron]", "Br": "2 Ca at 2.84 Å (180° apart) and 4 Fr at 4.01 Å"}, "lowest_mixture_of_other_formulas": [{"formula": "Fr4Ca3Br10", "space_group": "I4/mmm", "share_of_atoms": 0.85, "formation_energy_eV_per_atom": -2.208, "structure_is_by_analogy": true}, {"formula": "CaBr2", "space_group": "R-3m", "share_of_atoms": 0.15, "formation_energy_eV_per_atom": -2.298, "structure_is_from": "Alexandria"}], "energy_above_that_mixture_meV_per_atom": -18}, "structure": {"cell": {"a": 5.674}, "sites": [["Fr", "1a", 0, 0, 0], ["Ca", "1b", 0.5, 0.5, 0.5], ["Br", "3c", 0, 0.5, 0.5]], "relaxed_in": "r²SCAN+rVV10", "before_relaxation": {"source": "a guess, made by putting other elements into another crystal's structure, with its cell estimated from like compounds, by learned potentials and a fit to DFT's volumes", "space_group": "Pm-3m", "cell": {"a": 5.786}, "sites": [["Fr", "1a", 0, 0, 0], ["Ca", "1b", 0.5, 0.5, 0.5], ["Br", "3c", 0, 0.5, 0.5]]}}, "notes_on_the_results": {"notes": ["Through its 6 Br, Ca shares corners with 6 Ca (Ca–Br–Ca 180°). That count leaves out Fr.", "The CaBr₂ in the mixture lies 7 meV per atom below a measured form, which is in space group Pnnm (COD 4031227).", "Another structure of this formula, one built by analogy with a form of CsCaCl₃, in space group I4/mcm, is level with the crystal, and has nearly the same volume.", "The relaxed crystal is itself among the listed phases, one built by analogy with a form of CsCaBr₃.", "No moments survive from a start with parallel spins.", "The band gap is indirect, from R to Γ. The least direct gap lies at Γ."]}, "run_times": {"relaxation_and_ground_state": ["The learned potential PET-MAD, first guess at the structure, which DFT may not use (5 atoms): 16 s on 4 vCPUs (AMD EPYC).", "r²SCAN+rVV10 single point, 2 runs (5 atoms): 8 s (32 k-points) and 19 s (54 k-points, spin-polarised) on 4 vCPUs (Intel Xeon).", "r²SCAN+rVV10 relaxation, 2 runs (5 atoms): 22 s (256 k-points, 2 steps) and 38 s (54 k-points, 5 steps) on 4 vCPUs (Intel Xeon).", "r²SCAN+rVV10 single point with band energies, 2 runs (5 atoms, 54 k-points): 7 s (bands at 4 k-points) and 9 s (bands at 28 k-points) on 4 vCPUs (Intel Xeon).", "r²SCAN+rVV10+SOC single point with band energies (5 atoms, 32 k-points, bands at 10 k-points): 69 s on 4 vCPUs (Intel Xeon).", "Together these used 13 vCPU-minutes."]}}